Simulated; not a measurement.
{"formula": "LiTaTe3O12", "space_group": "P1", "property": "spin–orbit splittings at the band edges", "method": {"name": "r²SCAN with spin–orbit coupling", "program": "dft", "known_error": "In our tests on 11 semiconductors with no atom heavier than tellurium, r²SCAN's split-off energies were typically 5% under the measured ones (in Carrier and Wei, arXiv:cond-mat/0403409), while its gaps are usually too narrow, and its spin splittings have had only one test against measurement (Sakano et al., arXiv:1205.3005)."}, "notes": ["The bands, and so the gap, were made self-consistent with spin–orbit coupling, with no atom moved.", "Coordinates of k are in the reciprocal axes of the conventional cell.", "The remaining notes are on the crystal's structure and ground state.", "The gap in r²SCAN is typically 20 to 30% too narrow, by our tests."], "structure": {"cell": {"a": 5.051, "b": 5.303, "c": 7.332, "alpha": 86.44, "beta": 89.95, "gamma": 89.89}, "sites": [["Li", "1a", -0.0025, -0.0097, -0.0036], ["Ta", "1a", 0.9919, 0.5665, 0.7783], ["Te", "1a", 0.4915, 0.0717, 0.7822], ["Te", "1a", 0.4993, 0.0709, 0.2888], ["Te", "1a", 0.997, 0.5663, 0.2872], ["O", "1a", 0.1139, 0.5709, 0.5292], ["O", "1a", 0.1877, 0.8827, 0.2214], ["O", "1a", 0.1869, 0.2535, 0.8505], ["O", "1a", 0.2972, 0.777, 0.8448], ["O", "1a", 0.3071, 0.3762, 0.2209], ["O", "1a", 0.3675, 0.0703, 0.5332], ["O", "1a", 0.6258, 0.0741, 0.039], ["O", "1a", 0.6761, 0.3773, 0.7334], ["O", "1a", 0.6878, 0.7625, 0.353], ["O", "1a", 0.802, 0.8894, 0.7409], ["O", "1a", 0.8095, 0.2574, 0.3506], ["O", "1a", 0.8898, 0.5846, 0.043]], "relaxed_in": "r²SCAN", "starting_structure": "a guess, made by putting other elements into another crystal's structure, and relaxing or resizing it with learned potentials"}, "values": {"r²SCAN_gap_without_the_coupling_eV": 2.47, "r²SCAN_gap_with_the_coupling_eV": 2.47, "valence_top_at": "near k = (0.04, −0.17, 0.17)", "conduction_bottom_at": "Γ", "valence_spin_splitting_meV": 1, "conduction_spin_splitting_meV": 0, "conduction_spin_splitting_coefficient_α_eV_Å": "under 0.05"}, "ground_state": {"method": "r²SCAN", "program": "dft", "energy_above_hull_meV_per_atom": 4, "magnetic_order": "none"}, "notes_on_the_results": {"notes": ["Without the coupling, neither edge is a threefold level that lies clear of the other bands, so no split-off energy is given.", "Spins at the valence edge: the band's two branches lie 1.2 meV apart. The edge is a valley away from the k-points at which time reversal makes them meet, so it has no linear coefficient.", "Spins at the conduction edge: the band's two branches lie within 1 meV of each other. Near Γ they have no splitting that is linear in k, or one with a coefficient under 0.05 eV Å. The fit gives about 0.012, which is too small to be resolved here."]}, "run_times": {"this_property": ["r²SCAN+SOC single point with band energies (17 atoms, 60 k-points, with a search for the band edges over many further k-points): 55 s on 16 vCPUs (Intel Xeon)."]}}